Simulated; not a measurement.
{"step": "AlH(CH3)2F* → Al(CH3)2F* + H*", "face": "Al₃Ta(110)", "about": "Part of a network of reactions for the thermal atomic layer deposition of Al3Ta on itself. The slab was cut from the crystal at rev-vdW-DF2's lattice (a = 3.846, c = 8.550 Å), and is 8.1 Å thick, with its lowest 57% of atoms held and Al outermost. In rev-vdW-DF2 it had the lowest surface energy of 23 endings of 9 low-index faces that aren't polar, each in its smallest cell, at chemical potentials midway between those of the film's equilibria with its two neighbouring solids. In rev-vdW-DF2's tests of this slab with Cl, CO and an adatom, a finer k-mesh than the energies' moved an energy of adsorption by up to 0.01 eV (0.7%), a wider cell (where the site was the same) by 0.01 eV (0.6%), and more held layers by 0.04 eV (2.3%), where the percentages are of those energies' mean size.", "method": "Plane-wave PAW DFT in our DFT code. rev-vdW-DF2 made the structures and vibrations, from starts that learned potentials proposed, and r²SCAN+rVV10, optB88-vdW and RPBE are single points on those structures. optB88-vdW is close kin to rev-vdW-DF2, so their agreement shows little, and RPBE has no dispersion, so it binds large fragments too weakly. A star marks what is adsorbed. Each fragment is alone in its cell on a clean face, where a film that grows is crowded and rough. Energies are electronic, with no zero-point energy unless they say so. The slab is Al66Ta18, with its lowest 48 atoms held, in a cell of 1.40 nm² by 25 Å, with a dipole correction. Its k-mesh is 2×2 shifted for structures and 3×3 for energies, which are extrapolated from a Gaussian smearing of 0.2 eV. Each energy had a search for lower electronic states. rev-vdW-DF2's also tested for a magnet, and the other methods have spin only where it found one. Wavenumbers are with the slab held still, so by the reduced mass the stretch of a bond to one of its atoms is too low, by up to about half where that atom is much the lighter. Reactants and products are each at their lowest found, and apart, from runs that aren't among those timed here. Atoms count as bonded within 1.22 times the sum of their covalent radii plus 0.1 Å, and hollows of different stacking aren't told apart.", "search": "The learned potential PET-MAD began 18 scans and 40 guesses with the bonds half made, and refined the lowest, which it also tried at 24 other places. Another learned potential climbed from 32 copies of the lowest tops. DFT tried 2 of the lowest paths, and a lower one may exist. Moves between sites and conformers are taken to be faster than the step. One calculator jumped between all these structures, which is the likely cause of any warning on its trajectory's energy.", "known_errors": ["Against 15 barriers of small molecules on Ru, Rh, Ir and NiAl, derived from measurements (three are those of functionals that match molecular beams, one of them RPBE), the mean absolute error was 0.41 eV (46% of the mean size) in rev-vdW-DF2, 0.50 (55%) in r²SCAN+rVV10, 0.35 (39%) in optB88-vdW and 0.16 (18%) in RPBE. On average rev-vdW-DF2 put the 7 from the gas 0.56 eV (77%) too low, the 5 splittings on the surface 0.29 eV (31%) too low and the 3 recombinations 0.28 eV (22%) too high. In rev-vdW-DF2, 29 differences between them of over 0.2 eV (0.87 on average) were 58% off, and 86% had the right sign. So rev-vdW-DF2 missed our pass mark (0.2 eV and 25%, with differences under 50% off and 85% right in sign). RPBE met it. Trends between faces are barely tested. No measured case had a halogen, a precursor or a large ligand, or was on Mo or a silicide.", "In all 26 whole reactions that were checked against tabulated enthalpies (of metal halides, carbonyls and RuO₄), all four methods put the way from the gaseous precursor to the film too far uphill, by a mean 1.6 to 1.9 eV a molecule (47% to 57% of the mean size). Their spread doesn't show this error, and how it's shared among the steps is unknown.", "A random 162 steps were searched again on PET-MAD alone, about three times as hard and from another seed. In rev-vdW-DF2 its top was over 0.1 eV lower (about 14% of a typical barrier) in 24, and that much higher in 11. Only 10 of the lower ones were converged saddles that lead to the products, and those were at most 0.5 eV lower.", "As a test of the program alone, VASP made r²SCAN+rVV10 single points on the same structures for 1099 steps of smaller fragments without spin. Its barriers differed from our DFT code's by a mean 0.004 eV (0.6% of their mean size), and by at most 0.03."], "outcome": "In DFT a rough band between a minimum of the reactants and one of the products showed no saddle above both, so the top is the highest minimum on it.", "top_above_the_reactants_eV": {"r²SCAN+rVV10": 0.03, "optB88-vdW": 0.3, "RPBE": 0.44}, "reaction_energy_eV": {"rev-vdW-DF2": 0.23, "r²SCAN+rVV10": 0.11, "optB88-vdW": 0.37, "RPBE": 0.46, "range": "0.35 eV, 120% of their mean size (0.26 eV without RPBE)", "signs": "agree"}, "rates": {"about": "By transition-state theory, at kT/h over the highest in free energy of the top and the two sides, with no tunnelling, diffusion or count of equivalent paths. Where two fragments meet, a constant is per site, and is to be multiplied by both coverages. The adsorbate's atoms vibrate harmonically on a rigid slab, with imaginary modes and those under 50 cm⁻¹ raised to that, which understates the entropy of what is loosely bound.", "°C": [200, 300, 400], "forward": {"rev-vdW-DF2_zero_point_change_to_the_top_eV": -0.03, "rev-vdW-DF2_prefactor_over_the_top_at_300_°C_per_s": "9.1e+11", "log10_rate_constant_per_s": {"rev-vdW-DF2": [9.6, 10.0, 10.4], "r²SCAN+rVV10": [11.0, 11.2, 11.3], "optB88-vdW": [8.1, 8.8, 9.3], "RPBE": [7.2, 8.0, 8.6], "range": [3.8, 3.2, 2.7], "range_without_RPBE": [2.9, 2.4, 2.0]}}, "backward": "In every method its free energy only falls, so it's at the theory's ceiling of kT/h, about 1e13 per s."}, "in_rev-vdW-DF2": {"apart": {"AlH(CH3)2F*": "F to 1 Al; H to 1 Al", "Al(CH3)2F*": "Al to 2 Al and 1 Ta; C to 1 Al; F to 1 Al", "H*": "H to 2 Al"}, "along_the_path": {"before": {"eV_against_the_top_on_the_structures_mesh": -0.06, "parting_Al1–H11_Å": 2.15, "bonded": "Al to 4 Al and 1 Ta; C to 1 Al; F to 1 Al; H to 1 Al"}, "top": {"eV_against_the_top_on_the_structures_mesh": 0.0, "parting_Al1–H11_Å": 2.71, "bonded": "Al to 4 Al and 1 Ta; C to 1 Al; F to 1 Al; H to 2 Al"}, "after": {"eV_against_the_top_on_the_structures_mesh": 0.0, "parting_Al1–H11_Å": 2.71, "bonded": "Al to 4 Al and 1 Ta; C to 1 Al; F to 1 Al; H to 2 Al"}}, "at_the_top": {"bonds_to_the_slab_Å": {"Al1–Al(s)": [2.66, 2.85, 3.06, 3.14], "Al1–Ta(s)": [2.79], "C6–Al(s)": [2.2], "F10–Al(s)": [1.88], "H11–Al(s)": [1.71, 1.94]}, "own_bonds_Å": {"Al1–C2": 1.98, "Al1–C6": 2.22, "Al1–F10": 1.88}, "bader_charge_e": -1.64, "bader_charges_e": {"Al1": 1.72, "C2": -0.7, "C6": -0.86, "F10": -0.96}, "work_function_eV": {"clean": 4.01, "with_it": 4.09}, "d_band_centre_of_the_bonded_atoms_when_clean_eV": 0.47, "largest_move_of_a_slab_atom_Å": 0.28, "wavenumbers_cm-1": "67i 95 104 119 147 165 197 205 225 258 337 382 405 430 527 603 626 656 670 819 1184 1201 1382 1394 1397 1402 1418 2900 2915 2957 2981 2993 2996", "structure_Å": "Al1 0.00 0.00 1.52; C2 1.42 0.07 2.90; H3 1.24 -0.61 3.75; H4 1.47 1.09 3.31; H5 2.41 -0.17 2.50; C6 -1.56 -1.37 2.30; H7 -2.53 -0.85 2.28; H8 -1.03 -1.04 3.22; H9 -1.75 -2.43 2.53; F10 -1.07 1.51 1.86; H11 0.49 -2.65 1.22; Ta(s) 0.24 0.05 -1.26; Al(s) 1.62 -2.14 0.05; Al(s) -1.17 2.18 0.11; Al(s) -1.10 -2.08 0.27; Al(s) 1.61 2.17 -0.07"}}, "notes": ["In rev-vdW-DF2, r²SCAN+rVV10, optB88-vdW the top lies below the reactants or the products, so the barrier is only the rise to the higher of those."], "run_times": ["a search for a fragment's poses with the learned potential PET-MAD (95 atoms): 536 s on 16 vCPUs (AMD EPYC).", "a search for a step's saddles with the learned potential PET-MAD (95 atoms): 614 s on 16 vCPUs (AMD EPYC).", "rev-vdW-DF2 search for a saddle and its ends in our DFT code, with the learned potential PET-MAD choosing the steps (95 atoms): 1,223 s on 16 vCPUs (AMD EPYC).", "rev-vdW-DF2 relaxation of a slab in our DFT code (84 atoms): 35 s on 16 vCPUs (AMD EPYC).", "rev-vdW-DF2 single point on a slab in our DFT code, with a search for lower electronic states, 3 runs (84 to 95 atoms): 18 to 812 s each on 16 vCPUs (AMD EPYC, Intel Xeon).", "r²SCAN+rVV10 single point on a slab in our DFT code, with a search for lower electronic states, 2 runs (84 to 95 atoms): 126 to 233 s each on 16 vCPUs (AMD EPYC, Intel Xeon).", "optB88-vdW single point on a slab in our DFT code, with a search for lower electronic states, 2 runs (84 to 95 atoms): 29 to 66 s each on 16 vCPUs (AMD EPYC).", "RPBE single point on a slab in our DFT code, with a search for lower electronic states, 2 runs (84 to 95 atoms): 28 to 57 s each on 16 vCPUs (AMD EPYC).", "searches for saddles and their ends with a learned potential, and not DFT (95 atoms): 8 s on one shared H100.", "rev-vdW-DF2 force constants of an adsorbate by finite differences in our DFT code, 2 runs (95 atoms): 683 to 2,281 s each on 16 vCPUs (AMD EPYC, Intel Xeon)."]}